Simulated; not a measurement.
{"formula": "HgMoO4", "space_group": "C2/c", "property": "Raman spectrum", "method": {"name": "harmonic modes at Γ, from force constants, Born charges and Raman tensors by perturbation theory in r²SCAN, with Placzek's formula for a powder's areas at 532 nm and 300 K, off resonance", "program": "The DFT code, with our own scripts for the modes, their symmetries and their areas", "known_error": "In our tests on 40 insulators, half of 110 measured Raman lines were met within 1.4%, and nine in ten within 7%; the line of largest area was the one that is measured strongest in 8 of 10 crystals (whose spectra we took from memory), and no efficiency was set against a measured one."}, "notes": ["Strongest means of largest area. Widths aren't calculated, and a narrow line may stand taller.", "Only a few kinds of bond are examined in naming a mode's motion, so it may also stretch others.", "The values leave out spin–orbit coupling.", "The remaining notes are on the crystal's structure and ground state.", "The gap in r²SCAN is typically 20 to 30% too narrow, by our tests."], "caution": "Some of these results are doubtful; see the notes after them.", "structure": {"cell": {"a": 11.279, "b": 6.135, "c": 5.139, "beta": 111.58}, "sites": [["Hg", "4c", 0.25, 0.25, 0], ["Mo", "4e", 0, 0.1911, 0.25], ["O", "8f", 0.0984, 0.0898, 0.0345], ["O", "8f", 0.113, 0.3633, 0.4706]], "relaxed_in": "r²SCAN", "starting_structure": "a measured one from the Crystallography Open Database"}, "values": {"lines_allowed_by_symmetry": 15, "strongest_line_cm-1": 932, "strongest_line_percent_of_area": 25, "strongest_line_efficiency_1e-9_per_cm_per_sr": 930, "total_efficiency_1e-9_per_cm_per_sr": 3800, "lines": [{"frequency_cm-1": 99, "symmetry": "Bg", "area_percent_of_strongest": 3, "kinetic_energy_and_motion": "Mo 57%, O 43%; shifts MoO₄ groups"}, {"frequency_cm-1": 132, "symmetry": "Bg", "area_percent_of_strongest": 16, "kinetic_energy_and_motion": "O 68%, Mo 32%"}, {"frequency_cm-1": 134, "symmetry": "Ag", "area_percent_of_strongest": 11, "kinetic_energy_and_motion": "O 82%, Mo 18%; turns MoO₄ groups"}, {"frequency_cm-1": 202, "symmetry": "Ag", "area_percent_of_strongest": 32, "kinetic_energy_and_motion": "Mo 56%, O 44%; shifts MoO₄ groups"}, {"frequency_cm-1": 211, "symmetry": "Bg", "area_percent_of_strongest": 11, "kinetic_energy_and_motion": "O 93%; turns MoO₄ groups"}, {"frequency_cm-1": 236, "symmetry": "Bg", "area_percent_of_strongest": "<1", "kinetic_energy_and_motion": "O 74%, Mo 26%"}, {"frequency_cm-1": 267, "symmetry": "Ag", "area_percent_of_strongest": 27, "kinetic_energy_and_motion": "O 100%; bends MoO₄ groups"}, {"frequency_cm-1": 312, "symmetry": "Bg", "area_percent_of_strongest": 27, "kinetic_energy_and_motion": "Mo 51%, O 49%; bends MoO₄ groups"}, {"frequency_cm-1": 368, "symmetry": "Ag", "area_percent_of_strongest": 23, "kinetic_energy_and_motion": "O 92%; bends MoO₄ groups"}, {"frequency_cm-1": 484, "symmetry": "Bg", "area_percent_of_strongest": 23, "kinetic_energy_and_motion": "O 96%"}, {"frequency_cm-1": 516, "symmetry": "Ag", "area_percent_of_strongest": 63, "kinetic_energy_and_motion": "O 97%; bends MoO₄ groups"}, {"frequency_cm-1": 685, "symmetry": "Ag", "area_percent_of_strongest": 41, "kinetic_energy_and_motion": "O 95%; stretches Mo–O"}, {"frequency_cm-1": 698, "symmetry": "Bg", "area_percent_of_strongest": 1, "kinetic_energy_and_motion": "O 96%; stretches Mo–O antisymmetrically"}, {"frequency_cm-1": 867, "symmetry": "Bg", "area_percent_of_strongest": 25, "kinetic_energy_and_motion": "O 82%, Mo 18%; stretches Mo–O antisymmetrically"}, {"frequency_cm-1": 932, "symmetry": "Ag", "area_percent_of_strongest": 100, "kinetic_energy_and_motion": "O 91%; stretches Mo–O"}], "optical_modes_by_where_symmetry_allows_them": {"Raman": "7Ag + 8Bg", "infrared": "9Au + 9Bu"}, "mean_electronic_permittivity": 4.95}, "ground_state": {"method": "r²SCAN", "program": "dft", "energy_above_hull_meV_per_atom": 0, "magnetic_order": "none"}, "notes_on_the_results": {"notes": ["In the vibration at 932 cm⁻¹, with the largest move of an atom taken as 0.1 Å, the first-order changes of length include +0.01 to +0.11 Å for Mo–O (1.72 to 1.94 Å long, and changing most at 1.72) and −0.03 Å for Hg–O (2.04 Å long).", "For the three strongest lines, the sites with at least 15% of the kinetic energy are: O2 (85%) in the Ag line at 932 cm⁻¹; O1 (93%) in the Ag line at 516 cm⁻¹; O1 (91%) in the Ag line at 685 cm⁻¹. An element's sites are numbered in the structure's order.", "With a least direct gap of only 2.82 eV in r²SCAN, the Raman strengths are rough, and in our test a gap of 1.2 eV gave ZnO the wrong strongest line. They grow fast as a gap narrows, so any error in the gap shows in them, and a laser of 2.33 eV that is near the real gap, or above it, gives other strengths, by resonance.", "A separate calculation of its harmonic spectrum, by frozen waves, found no imaginary mode at its own wavevectors."]}, "run_times": {"this_property": ["r²SCAN DFPT Γ-point phonons, permittivity and Born charges with their ground state (12 atoms, 100 k-points, further k-points of its own for the field's response): 2.0 min on 4 vCPUs (Intel Xeon Platinum 8488C).", "r²SCAN DFPT Raman tensors and χ⁽²⁾ with their ground state (12 atoms, 80 k-points, further k-points of its own for the field's response): 64 s on 16 vCPUs (AMD EPYC).", "Together these used 25 vCPU-minutes."]}}